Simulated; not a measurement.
{"property": "formation energy and charge levels of a defect in a 2D semiconductor or insulator", "host": "monolayer MoSe₂ (2H)", "formula": "MoSe2", "defect": "Mo on a site of Se beside a vacancy on a site of Se across the layer", "symbol": "Mo_Se–v_Se(across)", "series": ["Atoms on a site of Se, beside a vacancy on a site of Se across the layer, in monolayer MoSe₂, with what is put in changing", "Monolayers with Mo on the site of an anion beside a vacancy on the site of an anion across the layer, with the host changing"], "method": "Plane-wave PAW DFT in our DFT code, on a free-standing monolayer that repeats only in its plane, with no symmetry and no vibrations. r²SCAN+rVV10 made 120 rough relaxations in a cell of 48 sites at one k-point, from different sites, remade bonds, random moves and net spins, and from the lowest neutral shapes among 120 relaxations in the learned potential PET-MAD and in another. r²SCAN+rVV10 relaxed the lowest few at each charge in the main cell of 108 sites at Γ, and HSE06, which has no dispersion here, relaxed the lowest few of those, and each charge's shape at the next. r²SCAN+rVV10 also tried HSE06's lowest. rev-vdW-DF2 relaxed only r²SCAN+rVV10's lowest, or failing that HSE06's. Each of these three functionals has its own lattice, which is held. Forces were brought under 0.025 eV/Å. The charges from −2 to +2 were tried. The screened hybrid is a single point on HSE06's structure. It is r²SCAN with a share of exact exchange that follows the sheet's calculated screening, from 6% at short range to 100% at long range. Spin–orbit coupling is only in the values that name it, which are single points with any moment along the normal. Each listed charge's lowest state in the main cell was tested by our DFT code's search for lower electronic states. A charged cell is corrected to a lone defect by our own form of the dielectric-slab correction (after Komsa and others, Phys. Rev. X 4, 031044), with r²SCAN+rVV10's static polarisabilities and the far atoms' potentials.", "lab_check_and_known_error": "This kind missed its lab check for levels, sites and ionisation energies, and passed it for the type of doping. The levels were measured by tunnelling in Mo and W dichalcogenides on substrates, while these sheets are free, and are themselves uncertain by 0.1 to 0.35 eV. With spin–orbit shifts added, HSE06's one-electron levels missed 21 measured depths by 0.30 eV on average (14% of the gap, against a mark of 10%), mostly by being shallower, and ordered 87% of clearly different pairs rightly. Its charge transition levels missed 12 by 0.29 eV (15%), the screened hybrid's by 0.27 (14%), and both ordered only 55% rightly. HSE06 had the measured type of doping in 24 of 26 cases, and the site, shape or spin in 10 of 14, some of them measured on thicker crystals, and two hosts' ionisation energies missed by 3% on average. Before doubtful measurements were set aside those were 25 of 29, 10 of 15 and, for three hosts, 6%. No formation energy was checked against a measurement. In r²SCAN+rVV10, and mostly in Mo and W dichalcogenides, a cell about twice as large moved formation energies and levels by 0.02 eV on average (under 1% of the mean energy or gap), though a shallow carrier's can move by 0.2. In that functional VASP repeated 49 formation energies to 0.02 eV on average (0.7% of their mean size), and 99 levels to under 0.01 eV (0.3% of the gap). In 59 cases from across this kind, a search with three times the starts found an HSE06 state that was over 0.1 eV lower (4% of a typical gap) at 10 of 195 charges, by up to 0.85 eV, though at none in a Mo or W dichalcogenide.", "definitions": "A defect counts as named while its guests stay near their sites and no other atom leaves its own by most of a bond. Other defects of the same atoms, such as swaps, weren't searched in full. Charge transition levels are thermodynamic, between the lowest shapes and spins found at each charge, and include the weakly screened energy of charging a sheet in vacuum. Of the band gaps, only the screened hybrid's and G₀W₀'s have that energy too, so a level just beyond another method's edge (a negative depth) can be inside a free sheet's gap. The screened hybrid's depths can be a few tenths of an eV too large, as its gap is mostly wider than G₀W₀'s and lacks spin–orbit coupling. A substrate or a dielectric would narrow the gap, and make donors and acceptors shallower. A carrier spreads over the cell if its mean weight on the outer half of the atoms is over 60% of that on all. A charge that is only such a carrier isn't counted, and a method that doesn't hold a charge has no value for its levels. A defect that is positive at mid-gap acts as a donor, and one that is negative as an acceptor, while a neutral one may still be a deep trap. There two charges are given where a level lies within 0.1 eV, and a neutral defect's spread carrier counts as given up. The screening length is 2π times the in-plane polarisability. One-electron levels are Kohn–Sham eigenvalues above that method's valence band, aligned by the far atoms with no charge correction. They're among the ten bands on either side of the last filled one, less those that spread over the cell. Without spin or spin–orbit coupling each holds two electrons. HSE06's solid reservoirs have r²SCAN+rVV10's cells, which are scaled to its own minimum unless they hold layers, chains or molecules. In a limit that is rich in one of the host's elements, the monolayer sets the other's, and no further compound is considered. A method in which the monolayer is unstable against its elements has no such limits. Heights count from the bent sheet, and nearest atoms are in Å from the defect's middle, with z along the normal. Moments are Hirshfeld's. A small v is a vacancy.", "notes": ["Mo_Se–v_Se(across)(+1) has opposed moments in HSE06, which favours them, so it may be a broken-symmetry stand-in for the true spin state. Its largest moment is 0.5 μB there, and 0.4 in r²SCAN+rVV10.", "Mo_Se–v_Se(across)(-1) has opposed moments in HSE06, which favours them, so it may be a broken-symmetry stand-in for the true spin state. Its largest moment is 0.8 μB there, and 0.7 in r²SCAN+rVV10.", "Mo_Se–v_Se(across)(-2) has opposed moments in HSE06, which favours them, so it may be a broken-symmetry stand-in for the true spin state. Its largest moment is 1.3 μB there, and 1.0 in r²SCAN+rVV10.", "Mo_Se–v_Se(across)(-2) ended with other moments in rev-vdW-DF2 than it started with.", "In HSE06 the level to the charge +2 lies well inside the valence band, and isn't listed."], "host_values": {"lattice_constants_Å": {"HSE06": [3.281], "r²SCAN+rVV10": [3.304], "rev-vdW-DF2": [3.304]}, "bonds_in_HSE06_Å": {"Mo–Se": [2.51]}, "band_gap_eV": {"HSE06": 1.98, "screened hybrid": 2.44, "r²SCAN+rVV10": 1.57, "rev-vdW-DF2": 1.49, "r²SCAN+rVV10 with spin–orbit coupling": 1.46, "G₀W₀ from r²SCAN, on HSE06's structure": 2.18}, "valence_band_from_the_vacuum_eV": {"HSE06": -5.72, "screened hybrid": -5.99, "r²SCAN+rVV10": -5.58, "rev-vdW-DF2": -5.53, "r²SCAN+rVV10 with spin–orbit coupling": -5.48}, "static_screening_length_in_r²SCAN+rVV10_Å": 49.5, "carriers_trapped_by_the_perfect_sheet": {"about": "In the same cells and methods, the sheet with no defect was searched for a pair of holes or of electrons that traps itself, from joined atoms and broken bonds, and in HSE06 for a single carrier, from a few distortions. A positive depth means that they are lower trapped than in the band, and a negative one that the state is metastable. No barrier to trapping was calculated, and none of this was checked against a measurement.", "states": [{"carriers": "an electron", "structure_in_HSE06": "No bond is made or broken. The largest moment is 0.53 μB, on Mo.", "transition": "(0/-1)", "below_the_conduction_band_eV": {"HSE06": -0.29, "screened hybrid": -0.07}}]}, "formation_energy_eV_per_formula_unit": {"HSE06": -2.31, "r²SCAN+rVV10": -2.05, "rev-vdW-DF2": -1.85}}, "formation_energy_when_neutral_eV": {"from bcc Mo and solid Se (P3_121)": {"HSE06": 7.47, "r²SCAN+rVV10": 7.51, "rev-vdW-DF2": 7.08}, "Mo-rich": {"HSE06": 5.16, "r²SCAN+rVV10": 5.46, "rev-vdW-DF2": 5.23}, "Se-rich": {"HSE06": 9.78, "r²SCAN+rVV10": 9.55, "rev-vdW-DF2": 8.93}}, "energy_to_part_it_into_its_two_neutral_defects_eV": {"HSE06": 0.29, "r²SCAN+rVV10": 0.46, "rev-vdW-DF2": 0.68}, "charge_with_the_Fermi_level_at_mid_gap": {"HSE06": "0", "screened hybrid": "0", "r²SCAN+rVV10": "0", "rev-vdW-DF2": "0"}, "charges_stable_within_the_gap": {"HSE06": [1, 0, -1], "screened hybrid": [1, 0, -1]}, "charge_transition_levels": [{"transition": "(+1/0)", "from_the_vacuum_eV": {"HSE06": -5.3, "screened hybrid": -5.32, "r²SCAN+rVV10": -5.36, "rev-vdW-DF2": -5.41, "r²SCAN+rVV10 with spin–orbit coupling": -5.35}, "above_the_valence_band_eV": {"HSE06": 0.42, "screened hybrid": 0.67, "r²SCAN+rVV10": 0.22, "rev-vdW-DF2": 0.13, "r²SCAN+rVV10 with spin–orbit coupling": 0.13}, "below_the_conduction_band_eV": {"HSE06": 1.56, "screened hybrid": 1.77, "r²SCAN+rVV10": 1.35, "rev-vdW-DF2": 1.37, "r²SCAN+rVV10 with spin–orbit coupling": 1.33}}, {"transition": "(0/-1)", "from_the_vacuum_eV": {"HSE06": -4.23, "screened hybrid": -4.22, "r²SCAN+rVV10": -4.22, "rev-vdW-DF2": -4.16, "r²SCAN+rVV10 with spin–orbit coupling": -4.22}, "above_the_valence_band_eV": {"HSE06": 1.5, "screened hybrid": 1.77, "r²SCAN+rVV10": 1.36, "rev-vdW-DF2": 1.37, "r²SCAN+rVV10 with spin–orbit coupling": 1.26}, "below_the_conduction_band_eV": {"HSE06": 0.48, "screened hybrid": 0.67, "r²SCAN+rVV10": 0.21, "rev-vdW-DF2": 0.12, "r²SCAN+rVV10 with spin–orbit coupling": 0.2}}, {"transition": "(-1/-2)", "from_the_vacuum_eV": {"HSE06": -3.45, "screened hybrid": -3.35, "r²SCAN+rVV10": -3.33, "rev-vdW-DF2": -3.45, "r²SCAN+rVV10 with spin–orbit coupling": -3.32}, "above_the_valence_band_eV": {"HSE06": 2.28, "screened hybrid": 2.63, "r²SCAN+rVV10": 2.25, "rev-vdW-DF2": 2.08, "r²SCAN+rVV10 with spin–orbit coupling": 2.16}, "below_the_conduction_band_eV": {"HSE06": -0.3, "screened hybrid": -0.2, "r²SCAN+rVV10": -0.68, "rev-vdW-DF2": -0.59, "r²SCAN+rVV10 with spin–orbit coupling": -0.7}, "notes_on_the_results": {"caution": ["In HSE06 and the screened hybrid the perfect sheet's own level for trapped electrons is deeper than this one or within 0.2 eV of it, so in this step the defect holds them little better, if at all."]}}], "agreement_of_the_methods": "HSE06, r²SCAN+rVV10 and rev-vdW-DF2 agree on the sign of the formation energy from the elements, and span 0.43 eV, or 6% of the largest. HSE06, screened hybrid, r²SCAN+rVV10 and rev-vdW-DF2 agree on its charge at mid-gap. From the vacuum, the 4 functionals' (+1/0) levels span 0.11 eV, or 6% of HSE06's gap. From the vacuum, the 4 functionals' (0/-1) levels span 0.07 eV, or 4% of HSE06's gap. From the vacuum, the 4 functionals' (-1/-2) levels span 0.12 eV, or 6% of HSE06's gap.", "states": [{"charge": 1, "method": "HSE06", "net_spin_μB": 1, "structure": "One Mo lies 0.11 Å inwards and 0.37 Å sideways from a site of Se, with 4 Mo at 2.39 (×2), 2.51 and 3.68 Å and 2 Se at 2.88 Å. A site of Se is empty, and around it Mo–Mo is 3.09 (×2) and 3.46 Å, against 3.28 Å in the perfect sheet. The two sites are 3.30 Å apart, one above the other.", "largest_moments_μB": ["Mo 0.51", "Mo 0.51", "Mo -0.34", "Mo 0.06", "Mo 0.06"], "Bader_charges_e": ["Mo +0.33"], "one_electron_levels_in_the_gap_eV": {"HSE06": ["0.03: up, filled, 71% on Mo, 29% on Se", "1.42: up, empty, 78% on Mo, 22% on Se", "1.58: up, empty, 71% on Mo, 29% on Se", "1.67: up, empty, 78% on Mo, 22% on Se", "1.88: up, empty, 75% on Mo, 25% on Se", "1.08: down, empty, 72% on Mo, 28% on Se", "1.30: down, empty, 76% on Mo, 24% on Se", "1.63: down, empty, 79% on Mo, 21% on Se"], "r²SCAN+rVV10 with spin–orbit coupling": ["0.07: filled", "0.58: empty", "0.82: empty", "0.87: empty", "1.10 (×2): empty", "1.14: empty", "1.28: empty", "1.34: empty", "1.39: empty", "1.44: empty"]}, "charge_correction_eV": 0.75, "nearest_atoms": ["Mo -0.16 -0.09 1.55", "Mo 1.63 0.94 0.13", "Mo 0.28 -1.84 -0.03", "Mo -1.45 1.16 -0.03", "Se -1.40 -2.68 1.69", "Se -3.03 0.13 1.69", "Se 1.71 2.82 -1.60", "Se 3.30 0.08 -1.60", "Se 1.72 2.87 1.71", "Se 3.35 0.05 1.71", "Se -1.44 -2.70 -1.65", "Se -3.06 0.10 -1.66", "Se -1.50 2.97 1.66", "Se -1.44 3.00 -1.74", "Se 1.82 -2.78 1.66", "Se 1.88 -2.75 -1.74", "Mo -3.07 -1.77 0.03"]}, {"charge": 0, "method": "HSE06", "net_spin_μB": 0, "structure": "One Mo lies 0.15 Å inwards and 0.51 Å sideways from a site of Se, with 4 Mo at 2.37 (×2), 2.55 and 3.52 Å and 2 Se at 2.75 Å. A site of Se is empty, and around it Mo–Mo is 3.02 (×2) and 3.57 Å, against 3.28 Å in the perfect sheet. The two sites are 3.30 Å apart, one above the other.", "Bader_charges_e": ["Mo +0.31"], "one_electron_levels_in_the_gap_eV": {"HSE06": ["0.37: filled, 70% on Mo, 30% on Se", "1.62: empty, 79% on Mo, 21% on Se", "1.87 (×2): empty, 76% on Mo, 23% on Se"], "r²SCAN+rVV10 with spin–orbit coupling": ["0.32 (×2): filled", "1.10 (×2): empty", "1.30 (×2): empty", "1.36 (×2): empty"]}, "nearest_atoms": ["Mo 0.00 0.25 1.51", "Mo 0.00 -1.89 0.13", "Mo -1.79 0.54 -0.03", "Mo 1.79 0.54 -0.02", "Se -1.64 2.46 1.69", "Se 1.65 2.46 1.69", "Se 1.58 -2.92 -1.58", "Se -1.58 -2.92 -1.58", "Se 1.63 -2.94 1.70", "Se -1.63 -2.95 1.70", "Se -1.61 2.50 -1.61", "Se 1.62 2.50 -1.61", "Se 3.36 -0.33 -1.77", "Se -3.36 -0.33 -1.77", "Se 3.37 -0.26 1.67", "Se -3.37 -0.26 1.67", "Mo 0.00 3.46 0.06"], "next_states_found": [{"higher_by_eV": {"HSE06": 0.21}, "net_spin_μB": 2, "structure": "One Mo lies 0.15 Å inwards from a site of Se, with 3 Mo at 2.40 Å and 6 Se at 3.28 Å. A site of Se is empty, and around it Mo–Mo is 3.30 Å, against 3.28 Å in the perfect sheet. The two sites are 3.30 Å apart, one above the other."}]}, {"charge": -1, "method": "HSE06", "net_spin_μB": 1, "structure": "One Mo lies 0.11 Å inwards and 0.40 Å sideways from a site of Se, with 3 Mo at 2.38 (×2) and 2.53 Å and 2 Se at 2.81 Å. A site of Se is empty, and around it Mo–Mo is 3.00 (×2) and 3.51 Å, against 3.28 Å in the perfect sheet. The two sites are 3.30 Å apart, one above the other.", "largest_moments_μB": ["Mo 0.75", "Mo 0.66", "Mo -0.38", "Mo -0.38", "Mo 0.09", "Mo 0.09", "Mo 0.05"], "Bader_charges_e": ["Mo +0.29"], "one_electron_levels_in_the_gap_eV": {"HSE06": ["0.64: up, filled, 70% on Mo, 30% on Se", "0.69: up, filled, 72% on Mo, 28% on Se", "0.42: down, filled, 70% on Mo, 30% on Se"], "r²SCAN+rVV10 with spin–orbit coupling": ["0.45: filled", "0.51: filled", "0.77: filled", "1.40: empty"]}, "charge_correction_eV": 0.69, "nearest_atoms": ["Mo 0.00 0.20 1.56", "Mo 0.00 -1.87 0.11", "Mo -1.76 0.56 -0.01", "Mo 1.76 0.56 -0.01", "Se -1.61 2.50 1.67", "Se 1.61 2.50 1.67", "Se -1.59 -2.88 -1.59", "Se 1.59 -2.88 -1.59", "Se 1.59 2.53 -1.60", "Se -1.59 2.53 -1.60", "Se 1.63 -2.91 1.70", "Se -1.63 -2.91 1.70", "Se 3.35 -0.28 -1.76", "Se -3.35 -0.28 -1.76", "Se 3.35 -0.22 1.68", "Se -3.35 -0.22 1.68", "Mo 0.00 3.64 0.05"], "next_states_found": [{"higher_by_eV": {"HSE06": 0.43}, "net_spin_μB": 3, "structure": "One Mo lies 0.11 Å inwards and 0.15 Å sideways from a site of Se, with 3 Mo at 2.40 (×2) and 2.45 Å and 2 Se at 3.08 Å. A site of Se is empty, and around it Mo–Mo is 3.19 (×2) and 3.38 Å, against 3.28 Å in the perfect sheet. The two sites are 3.30 Å apart, one above the other."}]}, {"charge": -2, "method": "HSE06", "net_spin_μB": 0, "structure": "One Mo lies 0.06 Å inwards from a site of Se, with 3 Mo at 2.44 Å and 6 Se at 3.26 (×5) and 3.27 Å. A site of Se is empty, and around it Mo–Mo is 3.27 Å, against 3.28 Å in the perfect sheet. The two sites are 3.30 Å apart, one above the other.", "largest_moments_μB": ["Mo 1.30", "Mo -0.95", "Mo -0.95", "Mo -0.95", "Mo 0.50", "Mo 0.50", "Mo 0.49"], "Bader_charges_e": ["Mo +0.17"], "one_electron_levels_in_the_gap_eV": {"HSE06": ["0.44: up, filled, 72% on Mo, 28% on Se", "0.87 (×2): up, filled, 70% on Mo, 30% on Se", "0.67 (×2): down, filled, 72% on Mo, 28% on Se"], "r²SCAN+rVV10 with spin–orbit coupling": ["0.34: filled", "0.82 (×2): filled", "0.90 (×2): filled"]}, "charge_correction_eV": 2.82, "nearest_atoms": ["Mo 0.00 0.00 1.61", "Mo 0.00 -1.89 0.07", "Mo 1.64 0.95 0.06", "Mo -1.64 0.94 0.07", "Se -1.64 -2.77 -1.65", "Se -1.59 2.80 -1.64", "Se 1.64 -2.78 -1.65", "Se 3.22 -0.03 -1.65", "Se 1.58 2.81 -1.65", "Se -3.23 -0.03 -1.65", "Se 3.25 -0.02 1.69", "Se -1.64 -2.81 1.69", "Se -1.61 2.83 1.70", "Se 1.61 2.83 1.69", "Se 1.64 -2.81 1.69", "Se -3.26 -0.02 1.70"], "next_states_found": [{"higher_by_eV": {"HSE06": 0.25}, "net_spin_μB": 2, "structure": "One Mo lies 0.16 Å inwards and 0.34 Å sideways from a site of Se, with 3 Mo at 2.37 (×2) and 2.50 Å and 2 Se at 2.87 Å. A site of Se is empty, and around it Mo–Mo is 3.10 (×2) and 3.56 Å, against 3.28 Å in the perfect sheet. The two sites are 3.30 Å apart, one above the other."}, {"higher_by_eV": {"HSE06": 0.26}, "net_spin_μB": 0, "structure": "One Mo lies 0.13 Å inwards from a site of Se, with 3 Mo at 2.39 Å and 3 Se at 3.10 Å. A site of Se is empty, and around it Mo–Mo is 3.24 Å, against 3.28 Å in the perfect sheet. The two sites are 3.30 Å apart, one above the other."}]}], "lowest_neutral_shapes_of_the_search": [{"method": "r²SCAN+rVV10, roughly, in the small cell", "above_the_lowest_eV": 0.0, "net_spin_μB": 0, "structure": "One Mo lies 0.18 Å inwards and 0.50 Å sideways from a site of Se, with 4 Mo at 2.38 (×2), 2.56 and 3.55 Å and 2 Se at 2.76 and 2.82 Å. A site of Se is empty, and around it Mo–Mo is 3.05, 3.10 and 3.61 Å, against 3.30 Å in the perfect sheet. The two sites are 3.32 Å apart, one above the other."}, {"method": "r²SCAN+rVV10, roughly, in the small cell", "above_the_lowest_eV": 0.19, "net_spin_μB": 2, "structure": "One Mo lies 0.17 Å inwards from a site of Se, with 3 Mo at 2.42 Å and 3 Se at 3.26 (×2) and 3.29 Å. A site of Se is empty, and around it Mo–Mo is 3.33 Å, against 3.30 Å in the perfect sheet. The two sites are 3.32 Å apart, one above the other."}, {"method": "r²SCAN+rVV10, roughly, in the small cell", "above_the_lowest_eV": 0.67, "net_spin_μB": 0, "structure": "One Mo lies 0.93 Å along the normal and 1.11 Å sideways from a site of Mo, with 4 Mo at 2.42, 2.49, 2.88 and 3.22 Å and 4 Se at 2.52, 2.61, 2.67 and 2.72 Å. From it, that site's other neighbours are 1 Se at 4.45 Å. One Mo lies 0.94 Å along the normal and 1.08 Å sideways from a site of Mo, with 4 Mo at 2.42, 2.50, 2.88 and 3.28 Å and 4 Se at 2.52, 2.60, 2.65 and 2.72 Å. A site of Se is empty, and around it Mo–Mo is 2.90 Å, against 3.30 Å in the perfect sheet. A site of Se is empty, and around it Mo–Mo is 2.90 Å, against 3.30 Å in the perfect sheet. Of the host's atoms, these have drawn together: Mo–Mo from 3.30 to 2.90 Å. The sheet bends by 0.2 Å across the cell."}, {"method": "r²SCAN+rVV10, roughly, in the small cell", "above_the_lowest_eV": 0.75, "net_spin_μB": 0, "structure": "One Mo lies 1.08 Å sideways from a site of Se, with 4 Mo at 2.30, 2.57, 3.23 and 3.26 Å and 3 Se at 2.48, 2.70 and 2.78 Å. A site of Se is empty, and around it Mo–Mo is 2.63, 3.05 and 3.17 Å, against 3.30 Å in the perfect sheet. The two sites are 3.32 Å apart, one above the other. Of the host's atoms, these have drawn together: Mo–Mo from 3.30 to 2.63 Å. Of the host's atoms, these have drawn apart: Mo–Se from 2.53 to 3.56 Å."}], "run_times": ["r²SCAN+rVV10 single point in our DFT code (48 atoms): 16 s on 4 vCPUs (AMD EPYC).", "r²SCAN+rVV10 rough relaxations of the search, up to eight in turn, in our DFT code, 22 runs (47 atoms): 147 to 1,911 s each on 4 vCPUs (AMD EPYC, Intel Xeon).", "relaxations with a learned potential, and not DFT (47 atoms): 6 s on one shared H100.", "relaxations with the learned potential PET-MAD, and not DFT (47 atoms): 115 s on 16 vCPUs (AMD EPYC).", "r²SCAN+rVV10 single point in our DFT code, 7 runs (107 to 108 atoms): 37 to 149 s each on 16 vCPUs (AMD EPYC, AMD EPYC 9755, Intel Xeon).", "r²SCAN+rVV10 relaxation in our DFT code, 12 runs (107 atoms): 80 to 425 s each on 16 vCPUs (AMD EPYC, Intel Xeon, Intel Xeon 6975P-C, Intel Xeon Platinum 8488C).", "HSE06 single point in our DFT code (108 atoms): 18 s on one H200.", "HSE06 relaxation in our DFT code, 10 runs (107 atoms): 156 to 5,952 s each on 16 vCPUs (AMD EPYC, AMD EPYC 9R45, Intel Xeon, Intel Xeon 6975P-C).", "HSE06 relaxation in our DFT code, 6 runs (107 atoms): 13 to 61 s each on one H200.", "HSE06 search for a lower electronic state in our DFT code, 5 runs (107 atoms): 1,163 to 2,418 s each on 32 vCPUs (AMD EPYC, Intel Xeon).", "r²SCAN+rVV10 search for a lower electronic state in our DFT code, 6 runs (107 atoms): 218 to 2,412 s each on 16 vCPUs (AMD EPYC, Intel Xeon).", "screened hybrid single point in our DFT code (108 atoms): 23 s on one H200.", "screened hybrid single point with a search for a lower electronic state in our DFT code, 5 runs (107 atoms): 1,155 to 4,658 s each on 32 vCPUs (AMD EPYC, AMD EPYC 9755, Intel Xeon).", "rev-vdW-DF2 single point in our DFT code (108 atoms): 30 s on 16 vCPUs (AMD EPYC).", "rev-vdW-DF2 relaxation with a search for a lower electronic state in our DFT code, 5 runs (107 atoms): 130 to 655 s each on 16 vCPUs (AMD EPYC, Intel Xeon).", "r²SCAN+rVV10 spin–orbit single point in our DFT code (108 atoms): 14 s on one H200.", "r²SCAN+rVV10 spin–orbit single point with a search for a lower electronic state in our DFT code, 5 runs (107 atoms): 728 to 1,712 s each on 32 vCPUs (AMD EPYC 9755, Intel Xeon)."]}